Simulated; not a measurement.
{"property": "capture of carriers at a defect's level", "host": "α-Al₂O₃", "formula": "Al2O3", "space_group": "R-3c", "defect": "an interstitial Ru", "symbol": "Ru_i", "level": "(+3/+2)", "method": "Every value is calculated by DFT, and not measured, in our plane-wave PAW DFT code. Each is under its method's name: the screened hybrid HSE06; DD-r²SCAN, which is r²SCAN with a share of 1/ε∞ = 0.322 of unscreened exact exchange; the middle-range hybrid HISS; or plain r²SCAN, whose gap is too narrow. The cell has 190 sites, on r²SCAN's lattice, with one mean-value k-point and smooth cutoffs centred on 510 eV (HSE06 and HISS) and 540 eV (DD-r²SCAN and r²SCAN). Each charge's start came from a search of many sites, shapes and spins in r²SCAN and HSE06. HSE06 relaxed those starts. To find two states that a downhill path joins, one charge's structure is then given the other charge and relaxed. Each method relaxed both states at those spins, and followed each along the line through the minima, with closed shells kept unpolarised. Lower electronic states were searched for at both minima's structures, and not at the other points. The points take a looser SCF tolerance than the default, which moved a test's energy by under 0.2 meV. Where the carrier leaves its orbital on the defect, the difference of the two curves is extended as a straight line. Levels have Kumagai and Oba's correction (Phys. Rev. B 89, 195205), and count from that method's own band edges. The ions beyond the cell are added, as a second vibration that a point charge displaces, to the relaxation energies, Huang–Rhys factors, light, barriers and cross-sections. Cross-sections follow Alkauskas, Yan and Van de Walle (Phys. Rev. B 90, 075202), on each method's anharmonic curves. All take HSE06's electron–phonon coupling with the bands within 26 meV of the edge, uncorrected for the cell's charge, and a point charge's Sommerfeld factor at HSE06's harmonic mean mass. That analysis is by our own code. There is no spin–orbit coupling, dispersion term, vibrational entropy or narrowing of the gap by vibrations.", "lab_check": {"result": "This kind missed most of the marks that were set before it was compared with measurements. Only its levels passed. The figures are HSE06's, mostly for Si, Ge and GaN, and no gate oxide or silicon nitride was checked.", "levels": "Passed in HSE06 and DD-r²SCAN, and missed in the other two. 55 of 57 were found, and missed by 0.13 eV on average (10% of the gap), and by up to 0.67. DD-r²SCAN's missed by 0.13, HISS's by 0.18 and r²SCAN's by 0.28. Differences within a host missed by 0.14 eV, which is 90% of their mean size, though those over 0.2 eV had the right sign in 93% of pairs. The only three in oxides (Ga₂O₃ and ZnO) were all about 0.4 eV too shallow (34 to 71% of their depth). HSE06's gaps of GaN and AlN are 8% too narrow, and the other hybrids' 5 to 16% too wide. Oxides' gaps may be further off.", "relaxation_energies": "Missed. 20 were too large by 0.17 eV on average (53% of the measured mean), as an offset and not a factor, and the other hybrids' were larger still. In GaN about 0.07 eV of that comes from how the measured ones are defined. Changes within a host were good to 28%, and those over 0.1 eV had the right sign in 96% of pairs. Ten phonon energies were 37% too low, largely as they leave out the ions beyond the cell.", "light": "Missed. All 16 energies were too low, by 0.45 eV on average (17%; DD-r²SCAN's missed by 12% and HISS's by 11%) and by up to 1.3 in ZnO, though changes over 0.2 eV within a host all had the right sign. Ten widths in GaN were within 11% on average, but their order was unreliable.", "cross_sections": "Missed badly. 30 of 44 got a value. The 16 that release under three times their relaxation energy were off by a median factor of 10, and by up to 10⁵. The other 14 were off by a median factor of about 6,000, and by up to 10¹⁰ or more, nearly all too low, as were all 7 at attractive centres.", "barriers": "Missed. The cross-sections' own had a value for only 11, which missed by 0.02 eV on average, or as much as their size. Of the 16 classical barriers on the curves, 8 were under 0.1 eV, and the rest were 0.12 to 2.3 eV. So a high barrier or a small cross-section here doesn't show that the real capture is slow."}, "known_error": "A random sample, of 69 levels of 25 defects, was repeated in HSE06 in a cell about twice as large, at one k-point. In gaps over 2 eV the levels moved by 0.3% of the gap on average, the relaxation energies by 1.5% of their mean and the barriers by 5% of theirs. In narrower gaps those were 1.3%, 7% and 27%, the last mostly in a few cases. Cross-sections typically moved under twofold, but at worst by over 10⁵ (in Ge). By the later, fuller set of those repeats, about one in nine distances between the minima, and one in seven Huang–Rhys factors, moved by 10% or more. Searching 26 crossings in all coordinates changed their barriers by about 20% of their mean, and lowered 5 by over 0.1 eV. In a small cell, VASP's HSE06 repeated 172 sums of the two relaxation energies to 0.3% of their mean in the wider gaps, and to 0.5% in the narrower. In one more it ended in another electronic state, and was 55% higher. A barrier that rests on an extended curve is rough. Searching 47 defects again, with three times the random moves, found a state that was over 0.1 eV lower at 5 of their 154 stable charges (3%), all in oxides.", "definitions": "Q is the mass-weighted distance along the straight line from the higher charge's minimum (x = 0) to the lower's (x = 1). A charge's relaxation energy is its energy at the other's structure above its own minimum. Its phonon energy is from the cell's curvature along Q about that minimum, and its Huang–Rhys factor counts the phonons in its relaxation. A barrier on the curves is the least classical energy at which the two states meet, with the carrier at its band's edge. Tunnelling or a crossing off the line can make a real activation energy far lower, and a repulsive centre's field adds to it. Marcus's is (released − λ)²/4λ, for the mean relaxation energy λ, where the two are within twofold. A capture is inverted if it releases more than the final charge's relaxation energy. Light's energies are vertical ones, between the level and that band's edge. They're given where they lie in the gap and both charges keep the carrier on the defect, and don't show that it glows. A width is at half height, for a Gaussian. It takes one vibration along the line for all those in the cell, and so is narrower than they would give wherever soft and stiff ones both take part. A cross-section is for direct capture by many phonons alone, into one final structure, and is the coefficient over √(3kT/m), with the density-of-states mass. It leaves out capture through excited or hydrogen-like states, other vibrations, Auger capture and light, so a real one can be far larger. The carrier is taken to be in its band, though many oxides trap holes by themselves. A host's atom between the sites, with an empty site beside it, has sometimes just swung aside by about 1 Å, with its bonds whole. A small v is a vacancy.", "notes_with_values_in_HSE06_unless_they_name_another_method": ["Some of these results are doubtful; see the notes after them."], "band_gap_eV": {"HSE06": 8.11, "DD-r²SCAN": 10.15, "HISS": 9.45, "r²SCAN": 7.15}, "level_above_valence_band_eV": {"HSE06": 1.74, "DD-r²SCAN": 2.76, "HISS": 2.32, "r²SCAN": 1.07}, "distance_between_the_minima_u½Å": {"HSE06": 0.97, "DD-r²SCAN": 1.0, "HISS": 0.99, "r²SCAN": 0.94}, "longest_move_of_an_atom_Å": {"HSE06": 0.08, "DD-r²SCAN": 0.08, "HISS": 0.08, "r²SCAN": 0.08}, "part_of_each_relaxation_energy_from_ions_beyond_the_cell_eV": 0.39, "states": [{"charge": 3, "net_spin_μB": 1, "structure_in_HSE06": "One Ru lies between the sites, with 6 O at 1.98 to 2.00 Å and 2 Al at 2.31 Å.", "relaxation_energy_eV": {"HSE06": 1.09, "DD-r²SCAN": 1.15, "HISS": 1.16, "r²SCAN": 1.03}, "phonon_energy_meV": {"HSE06": 79, "DD-r²SCAN": 80, "HISS": 81, "r²SCAN": 78}, "Huang_Rhys_factor": {"HSE06": 12.0, "DD-r²SCAN": 13.0, "HISS": 13.0, "r²SCAN": 12.0}}, {"charge": 2, "net_spin_μB": 0, "structure_in_HSE06": "One Ru lies between the sites, with 6 O at 2.04 Å and 2 Al at 2.27 Å.", "relaxation_energy_eV": {"HSE06": 1.11, "DD-r²SCAN": 1.18, "HISS": 1.18, "r²SCAN": 1.06}, "phonon_energy_meV": {"HSE06": 80, "DD-r²SCAN": 81, "HISS": 82, "r²SCAN": 79}, "Huang_Rhys_factor": {"HSE06": 13.0, "DD-r²SCAN": 13.0, "HISS": 13.0, "r²SCAN": 12.0}}], "electron_capture": {"reaction": "Ru_i(+3) + e⁻ → Ru_i(+2)", "centre": "attractive", "energy_released_eV": {"HSE06": 6.37, "DD-r²SCAN": 7.39, "HISS": 7.13, "r²SCAN": 6.08}, "barrier_on_the_curves_eV": {"HSE06": "over 2.5", "DD-r²SCAN": "over 2.5", "HISS": "over 2.5", "r²SCAN": "over 2.5"}, "Marcus's_barrier_eV": {"HSE06": "over 2.5", "DD-r²SCAN": "over 2.5", "HISS": "over 2.5", "r²SCAN": "over 2.5"}, "emitted_light_eV": {"HSE06": 5.26, "DD-r²SCAN": 6.21, "HISS": 5.94, "r²SCAN": 5.02}, "its_width_at_0_K_eV": {"HSE06": 0.75, "DD-r²SCAN": 0.77, "HISS": 0.77, "r²SCAN": 0.73}, "absorbed_light_that_frees_the_carrier_eV": {"HSE06": 7.46, "DD-r²SCAN": 8.54, "HISS": 8.29, "r²SCAN": 7.11}, "doubts_on_the_cross_section": "In HSE06 the capture releases over three times its relaxation energy, where one vibration gives far too little, and other routes usually take over. The coupling is that of one of several orbitals of nearly the same energy, so the carrier's own may differ. An attractive centre often captures much faster through its hydrogen-like states.", "direct_multiphonon_cross_section_at_300_K_cm²": {"HSE06": "under 1e-24", "DD-r²SCAN": "under 1e-24", "HISS": "under 1e-24", "r²SCAN": "under 1e-24"}}, "hole_capture": {"reaction": "Ru_i(+2) + h⁺ → Ru_i(+3)", "centre": "repulsive", "energy_released_eV": {"HSE06": 1.74, "DD-r²SCAN": 2.76, "HISS": 2.32, "r²SCAN": 1.07}, "barrier_rests_on_an_extended_curve_in": "DD-r²SCAN and HISS", "barrier_on_the_curves_eV": {"r²SCAN": 0.0}, "Marcus's_barrier_eV": {"HSE06": 0.09, "DD-r²SCAN": 0.55, "HISS": 0.28, "r²SCAN": 0.0}, "emitted_light_eV": {"HSE06": 0.66, "DD-r²SCAN": 1.61, "HISS": 1.16}, "its_width_at_0_K_eV": {"DD-r²SCAN": 0.75, "HISS": 0.76}, "absorbed_light_that_frees_the_carrier_eV": {"HSE06": 2.86, "DD-r²SCAN": 3.94, "HISS": 3.5, "r²SCAN": 2.13}, "doubts_on_the_cross_section": "The coupling along the line is very weak, as it is where symmetry forbids it, so other vibrations, or a band just past the edge, may carry the capture. A point charge overstates the repulsion of so heavy or weakly screened a carrier.", "direct_multiphonon_cross_section_at_300_K_cm²": {"HSE06": "under 1e-24", "DD-r²SCAN": "under 1e-24", "HISS": "under 1e-24", "r²SCAN": "under 1e-24"}, "in_HSE06": {"coupling_eV_per_u½Å": 0.0, "coupling_taken_at": "Ru_i(+3)", "Sommerfeld_factor_at_300_K": 5.9e-06}}, "agreement_between_methods": {"the_level_lies": {"in the gap's lower half": "HSE06, DD-r²SCAN, HISS and r²SCAN"}, "the_lower_barrier_on_the_curves_is": {"the hole's": "HSE06, DD-r²SCAN, HISS and r²SCAN"}, "the_electron's_capture_is": {"inverted": "HSE06, DD-r²SCAN, HISS and r²SCAN"}, "the_hole's_capture_is": {"inverted": "HSE06, DD-r²SCAN, HISS and r²SCAN"}, "range_of_λ_among_the_hybrids_as_percent_of_its_mean": 6}, "atoms_in_HSE06": {"orbital_that_takes_the_carrier": "By Löwdin's projections at x = 0.5 and one k-point, which can make like atoms differ, it has 79% on Ru1 (mostly d), and 0% on the half of the atoms that is furthest from the defect.", "bonds_and_near_distances_that_change_most_Å_from_+3_to_+2": ["O2–Al8 2.096 → 2.010", "O1–Al7 2.096 → 2.010", "O1–Al3 2.117 → 2.051", "O2–Al4 2.117 → 2.051", "O3–Al6 2.075 → 2.010", "O4–Al5 2.075 → 2.010"], "columns": "atom | place at x = 0, in Å from the defect's middle | move to x = 1, in Å | moments at x = 0 and 1, in μB | Bader charges likewise", "nearest_atoms": ["Ru1 | 0.00 0.00 0.00 | 0.00 0.00 0.00 | 0.75 0.00 | 1.29 0.81", "O1 | 1.64 0.02 1.10 | 0.07 0.04 0.01 | 0.05 0.00 | -1.52 -1.58", "O2 | -1.64 -0.02 -1.10 | -0.07 -0.04 -0.01 | 0.05 0.00 | -1.52 -1.58", "O3 | -0.78 -1.45 1.10 | -0.02 -0.06 0.01 | 0.03 0.00 | -1.53 -1.58", "O4 | 0.78 1.45 -1.10 | 0.02 0.06 -0.01 | 0.03 0.00 | -1.53 -1.58", "O5 | -0.87 1.43 1.10 | -0.04 0.02 0.01 | 0.01 0.00 | -1.54 -1.58", "O6 | 0.87 -1.43 -1.10 | 0.04 -0.02 -0.01 | 0.01 0.00 | -1.54 -1.58", "Al1 | 0.01 -0.01 -2.31 | -0.01 0.01 0.04 | 0.01 0.00 | 2.57 2.57", "Al2 | -0.01 0.01 2.31 | 0.01 -0.01 -0.04 | 0.01 0.00 | 2.57 2.57", "Al3 | 2.50 1.41 -0.25 | -0.03 -0.01 0.01 | 0.01 0.00 | 2.59 2.59", "Al4 | -2.50 -1.41 0.25 | 0.03 0.01 -0.01 | 0.01 0.00 | 2.59 2.59", "Al5 | -0.02 2.81 -2.45 | 0.01 -0.01 0.02 | 0.00 0.00 | 2.59 2.59", "Al6 | 0.02 -2.81 2.45 | -0.01 0.01 -0.02 | 0.00 0.00 | 2.59 2.59", "Al7 | 2.42 1.42 2.45 | -0.01 -0.01 -0.02 | 0.00 0.00 | 2.59 2.59", "Al8 | -2.42 -1.42 -2.45 | 0.01 0.01 0.02 | 0.00 0.00 | 2.59 2.59"]}, "curves_in_HSE06": {"columns": "x | Q in u½Å | the cell's energy in eV above its own minimum, of Ru_i(+3) | of Ru_i(+2). Brackets mark a point that the curve leaves out, as one charge's electrons are changing their state there or before it, and a dash one that wasn't obtained.", "points": ["-1.92 | -1.86 | 2.602 | 6.046", "-1.41 | -1.36 | 1.402 | 4.136", "-0.93 | -0.90 | 0.602 | 2.646", "-0.45 | -0.44 | 0.141 | 1.501", "0.00 | 0.00 | 0.000 | 0.716", "0.25 | 0.24 | 0.044 | 0.403", "0.50 | 0.48 | 0.174 | 0.179", "0.75 | 0.73 | 0.390 | 0.045", "1.00 | 0.97 | 0.692 | 0.000", "1.44 | 1.40 | 1.432 | 0.140", "1.91 | 1.85 | (2.460) | 0.602", "2.39 | 2.32 | – | 1.402", "2.90 | 2.80 | – | 2.602"]}, "repeats": {"HSE06_in_80_sites_at_one_k_point": {"level_above_valence_band_eV": 1.71, "distance_u½Å": 0.88, "relaxation_energies_eV": [1.1, 1.12], "barriers_eV": {"electron": "over 2.5", "hole": 0.09}, "sum_of_that_cell's_own_two_relaxation_energies_at_those_structures_eV": {"HSE06 in our DFT code": 1.165, "HSE06 in VASP 6.6.1, at 600 eV": 1.169}}}, "host_crystal": {"primitive_cell_Å": ["-4.7596 0.0000 0.0000", "2.3798 -4.1219 0.0000", "-2.3798 1.3740 4.3321"], "supercell_matrix": [[-2, -3, -1], [0, 2, -1], [3, 0, -1]], "nearest_image_Å": 12.7, "means_over_directions_in_r²SCAN": {"optical_permittivity": 3.1, "static_permittivity": 10.1, "mean_longitudinal_optical_phonon_meV": 108}, "masses_of_one_band_and_valley_in_HSE06": {"electron": {"density_of_states": 0.38, "harmonic_mean": 0.38}, "hole": {"density_of_states": 2.1, "harmonic_mean": 0.9}}}, "notes_on_the_results": {"notes_with_values_in_HSE06_unless_they_name_another_method": ["This Ru_i(+3) lies 0.11 eV above the lowest that was found at that charge, and so is metastable. The level between the two charges' lowest states is at 1.85 eV from the valence band's edge."]}, "run_times": ["HSE06 relaxation and search for lower electronic states in our DFT code (191 atoms): 43 s on one H100.", "HSE06 relaxation and search for lower electronic states in our DFT code, 3 runs (191 atoms): 21 to 43 s each on one H200.", "HSE06 in our DFT code: both charges' relaxations, the points of both curves, and the searches for lower electronic states, 2 runs (81 to 191 atoms): 110 to 186 s each on one H200.", "HSE06 relaxation of the perfect supercell, and band edges in the primitive cell, in our DFT code, 2 runs (80 to 190 atoms): 9 to 22 s each on one H200.", "HSE06 electron–phonon couplings with the band edges in our DFT code (191 atoms): 119 s on one H200.", "DD-r²SCAN in our DFT code: both charges' relaxations, the points of both curves, and the searches for lower electronic states (191 atoms): 282 s on one H200.", "DD-r²SCAN relaxation of the perfect supercell, and band edges in the primitive cell, in our DFT code (190 atoms): 14 s on one H200.", "HISS in our DFT code: both charges' relaxations, the points of both curves, and the searches for lower electronic states (191 atoms): 260 s on one H200.", "HISS relaxation of the perfect supercell, and band edges in the primitive cell, in our DFT code (190 atoms): 28 s on one H200.", "r²SCAN in our DFT code: both charges' relaxations, the points of both curves, and the searches for lower electronic states (191 atoms): 551 s on 32 vCPUs (AMD EPYC).", "r²SCAN relaxation of the perfect supercell, and band edges in the primitive cell, in our DFT code (190 atoms): 12 s on 32 vCPUs (AMD EPYC)."]}